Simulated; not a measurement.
{"formula": "C5H4BrClCuN", "space_group": "P2_1/c", "property": "band gap", "method": {"name": "HSE06, without phonons or spin–orbit coupling, but for the values that name the coupling", "program": "dft", "known_error": "In our tests on 80 compounds of Cu or Ag, HSE06 missed the measured gap by 0.35 eV on average, and was usually too narrow."}, "notes": ["Coordinates of k are in the reciprocal axes of the conventional cell.", "The remaining notes are on the crystal's structure and ground state.", "r²SCAN binds monovalent Cu in halides too weakly against divalent Cu and the metal, by 0.3 to 0.5 eV for each Cu atom in our tests against measurement. So it makes the real CuCl, CuBr and CuI unstable, and halides with less Cu too stable."], "values": {"band_gap_eV": 2.75, "gap_type": "indirect", "valence_top_at": "zone-boundary point k = (0.5, 0, 0)", "conduction_bottom_at": "zone-boundary point k = (0, 0.5, 0)", "least_direct_gap_eV": 3.02, "least_direct_gap_at": "Γ", "band_gap_with_spin_orbit_eV": 2.74}, "structure": {"cell": {"a": 8.698, "b": 3.774, "c": 20.708, "beta": 102.28}, "sites": [["N", "4e", 0.1947, 0.0638, 0.1591], ["H", "4e", 0.0419, 0.6547, 0.5783], ["H", "4e", 0.3635, 0.2724, 0.2346], ["H", "4e", 0.4154, 0.6888, 0.3241], ["H", "4e", 0.472, 0.0913, 0.9357], ["Cu", "4e", 0.026, 0.136, 0.2092], ["C", "4e", 0.1631, 0.5812, 0.5986], ["C", "4e", 0.2803, 0.6378, 0.5636], ["C", "4e", 0.344, 0.1567, 0.1856], ["C", "4e", 0.4348, 0.9545, 0.0907], ["C", "4e", 0.4659, 0.1071, 0.1531], ["Br", "4e", 0.1583, 0.1249, 0.3277], ["Cl", "4e", 0.2305, 0.68, 0.9852]], "relaxed_in": "r²SCAN+rVV10", "starting_structure": "a measured one from the Crystallography Open Database"}, "ground_state": {"method": "r²SCAN+rVV10", "program": "dft", "energy_above_hull_meV_per_atom": 286, "band_gap_eV": 1.59, "magnetic_order": "none"}, "notes_on_the_results": {"notes": ["The gap with spin–orbit coupling is HSE06's, less the 0.01 eV that the coupling takes from the gap in r²SCAN on this structure.", "The remaining notes are on the crystal's structure and ground state.", "Its volume ends 6% smaller than in the measured structure from which it began. The calculation leaves out thermal and zero-point expansion."]}, "run_times": {"this_property": ["HSE06 single point with band energies (52 atoms, 18 k-points, bands at 7 k-points): 38 s on 32 vCPUs (AMD EPYC).", "r²SCAN single point, 2 runs (52 atoms): 10 s (18 k-points) and 14 s (64 k-points) on 16 vCPUs (AMD EPYC).", "r²SCAN single point with band energies, 3 runs (52 atoms, 18 k-points): from 14 s (bands at 20 k-points) to 27 s (bands at 66 k-points) on 16 vCPUs (AMD EPYC), summing to 63 s.", "r²SCAN+SOC single point with band energies (52 atoms, 18 k-points, with a search for the band edges over many further k-points): 26 s on 16 vCPUs (AMD EPYC).", "Together these used 50 vCPU-minutes.", "Of these, the runs added for a study of the band edges with spin–orbit coupling (methods run: r²SCAN, r²SCAN+SOC) used 30 vCPU-minutes.", "A calculation may also rest on runs that weren't added for it."]}}